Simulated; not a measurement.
{"formula": "FeInF6", "space_group": "P-31c", "property": "effective masses", "method": {"name": "r²SCAN+U without spin–orbit coupling or phonons, as the bare bands' conductivity masses, averaged over each edge's carriers at 300 K", "program": "The DFT code and BoltzTraP2 26.3.1"}, "notes": ["A carrier's mass is the harmonic mean over directions.", "The distance to the next band is the least at one k-point, among the states within 0.1 eV of the edge.", "Spin–orbit coupling on its heavy atoms can change the masses markedly.", "The moments are held in their order, which a real crystal may have lost at 300 K. Another order, even of nearly the same energy, can halve or double a heavy mass.", "Values are capped at 50 mₑ. A heavier mass is only rough, and the interpolation's noise can make it far too light.", "These masses can depend strongly on the U, and with the same U two codes differed by a quarter in one of our tests. Real carriers in such a crystal may hop as small polarons, which are left out.", "Coordinates of k are in the reciprocal axes of the conventional cell.", "The remaining notes are on the crystal's structure and ground state.", "In our tests on five chlorides and bromides, the gap in r²SCAN with a U was up to 1.5 eV too narrow. We have tested no fluoride, whose gap may be several eV too narrow.", "r²SCAN+U can choose the wrong magnetic order, or give one to a crystal that really has none."], "caution": "Some of these results are doubtful; see the notes after them.", "values": {"electron_mass_mₑ": "over 50", "electron_masses_by_direction_mₑ": {"in the ab plane": 42, "along c": "over 50"}, "electron_density_of_states_mass_mₑ": 30, "effective_density_of_conduction_states_at_300_K_per_cm3": 4.1e+21, "conduction_bottom_at": "near k = (0.33, 0.33, 0.49)", "distance_to_the_next_conduction_band_of_its_spin_eV": 0.0, "hole_mass_mₑ": 19, "hole_masses_by_direction_mₑ": {"in the ab plane": 14, "along c": "over 50"}, "hole_density_of_states_mass_mₑ": 20, "effective_density_of_valence_states_at_300_K_per_cm3": 2.3e+21, "valence_top_at": "near k = (0, 0, 0.13)", "distance_to_the_next_valence_band_of_its_spin_eV": 0.0}, "structure": {"cell": {"a": 5.055, "c": 9.48}, "sites": [["Fe", "2c", "1/3", "2/3", 0.25], ["In", "2b", 0, 0, 0], ["F", "12i", 0.0331, 0.3484, 0.1292]], "relaxed_in": "r²SCAN+U (U = 2.5 eV on Fe)", "starting_structure": "a calculated one from the Alexandria database"}, "ground_state": {"method": "r²SCAN+U", "program": "dft", "energy_above_hull_meV_per_atom": 13, "magnetic_order": "antiferromagnetic"}, "notes_on_the_results": {"notes": ["Electrons, whose edge lies at a point near k = (0.33, 0.33, 0.49): 41.9 mₑ in the ab plane and 1800 along c, with a harmonic mean of 62. Their density-of-states mass, with all bands and valleys, is 30.1 mₑ. At the edge's own wavevector, the next band of its spin lies 0.06 eV higher. Among the states within 0.1 eV of the edge, that vertical distance falls to zero.", "Holes, whose edge lies at a point near k = (0, 0, 0.13): 14.5 mₑ in the ab plane and 60 along c, with a harmonic mean of 19.4. Their density-of-states mass, with all bands and valleys, is 20.3 mₑ. At the edge's own wavevector, the next band of its spin lies 0.01 eV lower. Among the states within 0.1 eV of the edge, that vertical distance falls to zero."], "on_the_method": {"known_error": "We have no test on magnets or on bands as narrow as its electrons' and holes', whose masses depend strongly on the functional and the U, and whose real carriers often hop as small polarons."}}, "run_times": {"this_property": ["r²SCAN+U single point with band energies, 5 runs (16 atoms, 256 k-points, spin-polarised): from 11 s (bands at 2 k-points) to 69 s (bands at 320 k-points) on 16 vCPUs (AMD EPYC), summing to 3.2 min.", "BoltzTraP2, band interpolation and Boltzmann transport (16 atoms, 10 bands, 77 irreducible k-points): 10 s on 4 vCPUs (AMD EPYC).", "Together these used 51 vCPU-minutes."]}}